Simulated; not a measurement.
{"material": "amorphous Ti₀.₆La₀.₄O₁.₁N₀.₄₇ on GaN", "family": "amorphous insulators on GaN and silicon carbide", "design": {"channel": "GaN", "host": "Ti", "guest": "La", "share": 0.4, "nitrogen": 0.3}, "what": "one cell of amorphous Ti₀.₆La₀.₄O₁.₁N₀.₄₇", "formula": "La16Ti24N18O45", "method": "Quenched from the melt with the learned potential PET-MAD, which also gave the vibrations, and relaxed with its cell in r²SCAN (our DFT code). The gap with vibrations is from one snapshot, so its difference from the gap at rest is noisy. A gap is at Γ. It passes over one filled level for every 20 anions, and up to as many empty ones that are spread over fewer than ten atoms. The optical permittivity is from r²SCAN in VASP.", "check_against_measurements": {"summary": "Barriers for holes were compared with 18 photoemission values from three groups, mostly of simple oxides on GaN. A change of insulator within one group's values was 0.63 eV off, against 1.03 eV for predicting no change, but among the metal oxides alone it was hardly better than predicting no change. Barriers for electrons failed the same check (1.6 eV off, no better than no change), and oxynitrides, the interface's own dipole and the other properties are unchecked.", "properties": {"barrier for holes": {"bar": "missed, with an error in a change of 0.63 eV, where 0.5 was allowed and predicting no change gives 1.03", "least_change_taken_as_resolved": "0.65 eV"}}, "failed": {"barrier for electrons": "an error in a change of 1.63 eV, against a bar of 0.50 and 1.60 for predicting no change"}}, "known_limit": "Against 12 measured cases on GaN and SiC, ten of this method's conduction edges were within about 0.8 eV, as often high as low. MgO's was about 3 eV too low, and that of an oxide of Al and Ti 1.5 eV too high. So a change in the barrier for electrons between insulators was no better than predicting none.", "caveats": ["By our own rule, a cell is partly crystallised if its cations' strongest Bragg peak is over half a perfect crystal's. Glassy ones have 0.15 to 0.4 of it, and some lie between.", "The hybrid's gaps of these glasses can miss those of real films by about 2 eV either way. Silica's is 9.9 eV against a measured 8.9 (Afanas'ev and Stesmans, 2000), and MgO's barriers on GaN are 2.3 eV for holes and 0.1 for electrons, against a measured 1.2 and 2.8 (Supardan and colleagues, 2019)."], "quench_ps": 15.0, "partly_crystallised": false, "density_g_cm3": 4.822, "optical_permittivity_zz": 5.17, "gap_ev": {"r2scan": 2.478, "hse06": 3.417, "dielectric_dependent_pbe0": 3.709, "dielectric_dependent_pbe0_with_vibrations": 3.291}, "cations": {"La": {"anions_around": 7.25, "median_bond_angstrom": 2.519}, "Ti": {"anions_around": 4.875, "median_bond_angstrom": 1.919}}, "largest_force_left_ev_angstrom": 0.053, "structure_from_learned_potential": {"lattice_angstrom": [[11.442, 0.0, 0.0], [0.0, 11.442, 0.0], [0.0, 0.0, 11.442]], "sites_fractional": [["N", 0.2626, 0.1598, 0.9833], ["La", 0.6284, 0.1087, 0.1055], ["Ti", 0.2221, 0.5272, 0.0598], ["O", 0.8064, 0.1005, 0.2356], ["La", 0.6632, 0.2901, 0.8086], ["O", 0.4972, 0.3855, 0.6849], ["O", 0.5362, 0.6912, 0.8331], ["La", 0.4157, 0.0407, 0.8248], ["O", 0.1858, 0.465, 0.6112], ["O", 0.8693, 0.4249, 0.2083], ["Ti", 0.6684, 0.7694, 0.2159], ["O", 0.7556, 0.7737, 0.6327], ["O", 0.0511, 0.8509, 0.5643], ["O", 0.2226, 0.6593, 0.4929], ["Ti", 0.5105, 0.5289, 0.7887], ["Ti", 0.4435, 0.6324, 0.1731], ["O", 0.3201, 0.4001, 0.0609], ["N", 0.9785, 0.5916, 0.3659], ["Ti", 0.4326, 0.9574, 0.3061], ["N", 0.3187, 0.6713, 0.073], ["O", 0.5933, 0.0156, 0.2992], ["La", 0.9743, 0.0503, 0.5769], ["O", 0.5031, 0.1997, 0.9443], ["Ti", 0.2287, 0.1202, 0.312], ["N", 0.6371, 0.5632, 0.6871], ["O", 0.5423, 0.8795, 0.7068], ["O", 0.3959, 0.1183, 0.3472], ["O", 0.0815, 0.5097, 0.9814], ["O", 0.8942, 0.4743, 0.777], ["O", 0.4779, 0.8934, 0.973], ["Ti", 0.361, 0.2809, 0.9548], ["Ti", 0.1896, 0.8185, 0.4913], ["Ti", 0.9042, 0.1803, 0.8922], ["N", 0.966, 0.3477, 0.4188], ["O", 0.7406, 0.0577, 0.5074], ["O", 0.5843, 0.1304, 0.7224], ["O", 0.7312, 0.8193, 0.8767], ["Ti", 0.4175, 0.7102, 0.4044], ["N", 0.3362, 0.9639, 0.1813], ["La", 0.8787, 0.9218, 0.0068], ["Ti", 0.5952, 0.7842, 0.9556], ["O", 0.508, 0.7194, 0.54], ["N", 0.5007, 0.7649, 0.2729], ["O", 0.1675, 0.0608, 0.4607], ["O", 0.0918, 0.6597, 0.7338], ["Ti", 0.1549, 0.191, 0.8214], ["La", 0.9746, 0.2445, 0.2357], ["O", 0.926, 0.9367, 0.745], ["Ti", 0.609, 0.7247, 0.6697], ["Ti", 0.2242, 0.6254, 0.6617], ["La", 0.1165, 0.8653, 0.795], ["O", 0.0306, 0.3015, 0.8539], ["Ti", 0.8741, 0.4717, 0.3661], ["Ti", 0.939, 0.43, 0.9238], ["N", 0.8343, 0.3111, 0.9736], ["La", 0.1579, 0.4748, 0.3942], ["O", 0.9798, 0.7679, 0.9402], ["O", 0.3675, 0.5791, 0.3226], ["Ti", 0.249, 0.1327, 0.5895], ["Ti", 0.4103, 0.8777, 0.5964], ["N", 0.0321, 0.0813, 0.9453], ["N", 0.199, 0.2706, 0.2928], ["N", 0.3528, 0.8631, 0.4298], ["N", 0.3305, 0.2693, 0.5453], ["Ti", 0.1661, 0.0455, 0.0447], ["La", 0.9694, 0.6327, 0.1414], ["O", 0.585, 0.6767, 0.0725], ["O", 0.7645, 0.6464, 0.2167], ["La", 0.8788, 0.7436, 0.4556], ["O", 0.7241, 0.3306, 0.6071], ["Ti", 0.3269, 0.3769, 0.666], ["La", 0.5319, 0.1821, 0.5295], ["Ti", 0.3381, 0.8471, 0.0621], ["La", 0.6923, 0.4612, 0.0951], ["La", 0.9672, 0.3492, 0.6369], ["La", 0.7297, 0.9837, 0.7276], ["N", 0.0985, 0.0591, 0.206], ["O", 0.5124, 0.4928, 0.1759], ["N", 0.2773, 0.8037, 0.6552], ["O", 0.8481, 0.5588, 0.9847], ["La", 0.8752, 0.6755, 0.8022], ["O", 0.6887, 0.8762, 0.0976], ["N", 0.2964, 0.2904, 0.8023], ["Ti", 0.6476, 0.4524, 0.5516], ["N", 0.1041, 0.1976, 0.6569], ["N", 0.3914, 0.0375, 0.6061], ["O", 0.7336, 0.8409, 0.3485], ["O", 0.9454, 0.8383, 0.1824], ["La", 0.4276, 0.3445, 0.2784], ["O", 0.7655, 0.0815, 0.9279], ["O", 0.55, 0.3826, 0.4438], ["O", 0.5651, 0.4478, 0.9107], ["O", 0.1516, 0.5311, 0.1965], ["Ti", 0.0314, 0.9275, 0.2785], ["O", 0.221, 0.0473, 0.7581], ["O", 0.5915, 0.2785, 0.1817], ["Ti", 0.7509, 0.0072, 0.3566], ["O", 0.1275, 0.82, 0.3389], ["O", 0.3496, 0.5519, 0.7408], ["O", 0.8578, 0.1815, 0.7354], ["O", 0.7602, 0.5381, 0.4704], ["O", 0.9214, 0.9624, 0.3932], ["N", 0.2231, 0.9048, 0.974]]}, "structure_after_r2scan": {"lattice_angstrom": [[11.191, -0.317, 0.021], [-0.317, 11.515, 0.095], [0.021, 0.095, 11.618]], "sites_fractional": [["N", 0.2758, 0.1596, 0.9786], ["La", 0.6461, 0.1169, 0.103], ["Ti", 0.2188, 0.5145, 0.061], ["O", 0.8156, 0.1112, 0.2397], ["La", 0.6716, 0.3012, 0.8067], ["O", 0.4997, 0.3985, 0.6765], ["O", 0.5254, 0.6865, 0.8371], ["La", 0.4205, 0.0422, 0.8298], ["O", 0.1829, 0.4592, 0.6068], ["O", 0.8567, 0.4268, 0.2156], ["Ti", 0.6698, 0.773, 0.2098], ["O", 0.7583, 0.781, 0.6294], ["O", 0.0448, 0.8495, 0.5641], ["O", 0.2098, 0.6622, 0.4956], ["Ti", 0.5049, 0.5281, 0.7901], ["Ti", 0.4372, 0.633, 0.1821], ["O", 0.3232, 0.3974, 0.058], ["N", 0.9773, 0.593, 0.3588], ["Ti", 0.4333, 0.9596, 0.3023], ["N", 0.3072, 0.6655, 0.083], ["O", 0.5969, 0.0191, 0.2937], ["La", 0.9753, 0.0482, 0.573], ["O", 0.5176, 0.1982, 0.9409], ["Ti", 0.2252, 0.1241, 0.3215], ["N", 0.645, 0.5707, 0.6986], ["O", 0.5426, 0.8775, 0.7091], ["O", 0.3942, 0.1179, 0.3412], ["O", 0.0828, 0.5102, 0.974], ["O", 0.8737, 0.4527, 0.7826], ["O", 0.4713, 0.8874, 0.9647], ["Ti", 0.3795, 0.288, 0.9535], ["Ti", 0.1854, 0.8197, 0.4925], ["Ti", 0.9073, 0.1772, 0.894], ["N", 0.9638, 0.3537, 0.4212], ["O", 0.7422, 0.0594, 0.504], ["O", 0.5919, 0.1361, 0.7227], ["O", 0.7282, 0.8112, 0.8718], ["Ti", 0.4181, 0.7155, 0.4069], ["N", 0.3455, 0.9522, 0.1739], ["La", 0.8828, 0.911, 0.9959], ["Ti", 0.5879, 0.7811, 0.9537], ["O", 0.5097, 0.7205, 0.5413], ["N", 0.5026, 0.7654, 0.2751], ["O", 0.168, 0.0603, 0.4689], ["O", 0.0789, 0.648, 0.7251], ["Ti", 0.1613, 0.1945, 0.8221], ["La", 0.9821, 0.2605, 0.2305], ["O", 0.9329, 0.9466, 0.7457], ["Ti", 0.6093, 0.7286, 0.6712], ["Ti", 0.2183, 0.6247, 0.6591], ["La", 0.1144, 0.8614, 0.7911], ["O", 0.0366, 0.3036, 0.8545], ["Ti", 0.8673, 0.4705, 0.3709], ["Ti", 0.9381, 0.4229, 0.925], ["N", 0.838, 0.2979, 0.9846], ["La", 0.1558, 0.4824, 0.3927], ["O", 0.9743, 0.7587, 0.9274], ["O", 0.3551, 0.5854, 0.3289], ["Ti", 0.2552, 0.1297, 0.5944], ["Ti", 0.4127, 0.8797, 0.5979], ["N", 0.0376, 0.0851, 0.9457], ["N", 0.2027, 0.2731, 0.3062], ["N", 0.3563, 0.8651, 0.4315], ["N", 0.3406, 0.2659, 0.5496], ["Ti", 0.1696, 0.0483, 0.0429], ["La", 0.9691, 0.6275, 0.1398], ["O", 0.5757, 0.6789, 0.0752], ["O", 0.7628, 0.6514, 0.2107], ["La", 0.874, 0.7418, 0.4492], ["O", 0.7228, 0.3369, 0.6065], ["Ti", 0.3242, 0.3765, 0.6624], ["La", 0.548, 0.1842, 0.5329], ["Ti", 0.3301, 0.8422, 0.0582], ["La", 0.682, 0.4613, 0.098], ["La", 0.9749, 0.3517, 0.6402], ["La", 0.7323, 0.9885, 0.7317], ["N", 0.106, 0.0644, 0.2046], ["O", 0.5101, 0.4986, 0.1941], ["N", 0.2743, 0.8009, 0.6555], ["O", 0.8459, 0.5468, 0.9836], ["La", 0.8617, 0.6584, 0.7973], ["O", 0.6881, 0.8801, 0.0912], ["N", 0.305, 0.3016, 0.8074], ["Ti", 0.6442, 0.4583, 0.5604], ["N", 0.1105, 0.1983, 0.6624], ["N", 0.3975, 0.0366, 0.606], ["O", 0.7325, 0.845, 0.3427], ["O", 0.9508, 0.8365, 0.1743], ["La", 0.4293, 0.3386, 0.2873], ["O", 0.77, 0.0711, 0.9272], ["O", 0.5572, 0.3851, 0.4455], ["O", 0.5453, 0.4369, 0.9115], ["O", 0.133, 0.4945, 0.1902], ["Ti", 0.0308, 0.9297, 0.2729], ["O", 0.2267, 0.052, 0.759], ["O", 0.5857, 0.2812, 0.1732], ["Ti", 0.7543, 0.0104, 0.3555], ["O", 0.1241, 0.8283, 0.3428], ["O", 0.3476, 0.5521, 0.7312], ["O", 0.8573, 0.1851, 0.7393], ["O", 0.7649, 0.5471, 0.4801], ["O", 0.9236, 0.965, 0.3883], ["N", 0.2127, 0.9042, 0.9766]]}, "run_times": ["r²SCAN and HSE06 on the channel's crystal in our DFT code (4 atoms): 11 s on 16 vCPUs (Intel Xeon).", "melt, quench and vibrations of the glass with PET-MAD, 6 runs (103 atoms): 1,806 to 2,824 s each on 4 vCPUs (AMD EPYC).", "r²SCAN relaxation of the glass in our DFT code, 6 runs (103 atoms): 212 to 596 s each on 16 vCPUs (AMD EPYC, Intel Xeon).", "levels of the glass in our DFT code, once with HSE06 and twice with dielectric-dependent PBE0, 6 runs (103 atoms): 296 to 743 s each on 16 vCPUs (AMD EPYC, Intel Xeon).", "melt and quench of the insulator on the channel with PET-MAD, 10 runs (286 atoms): 671 to 1,709 s each on 16 vCPUs (AMD EPYC, Intel Xeon).", "r²SCAN relaxation of the stack in our DFT code, 10 runs (376 atoms): 395 to 1,137 s each on 16 vCPUs (AMD EPYC, Intel Xeon)."]}